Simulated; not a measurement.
{"formula": "Cr2S3", "space_group": "P-1", "property": "electric field gradients and quadrupole couplings", "method": {"name": "r²SCAN", "program": "dft", "known_error": "In our tests on 74 crystals, none a known magnet or with a U, 83 quadrupole couplings lay typically 10% from the measured ones, but small ones can be far off, and in four salts with nearly degenerate d orbitals Fe's Mössbauer splittings were mostly 1.6 to 3 times too large."}, "notes": ["The gradients are for atoms at rest. Vzz is the tensor's principal value of largest size. A coupling is the size of eQVzz/h, for the isotope's tabulated quadrupole moment Q (Stone, IAEA, INDC(NDS)-0833, 2021). A site's number counts its element's sites in the structure's order.", "The gradients are those of the magnetic state, whose order, uneven filling of the orbitals or slight distortion can give a site a gradient or an asymmetry that the structure's symmetry forbids. Where it makes a site's atoms differ, the largest is given. An NQR line leaves out the hyperfine field of that order, which would split it.", "The remaining notes are on the crystal's structure and ground state.", "r²SCAN can choose the wrong magnetic order, or give one to a crystal that really has none."], "caution": "Some of these results are doubtful; see the notes after them.", "values": {"sites": {"Cr1": {"Vzz_1e21_V_per_m2": -3.84, "asymmetry": 0.18, "isotope": "53Cr", "quadrupole_coupling_size_MHz": 13.9, "highest_NQR_line_MHz": 7.01}, "Cr2": {"Vzz_1e21_V_per_m2": -3.21, "asymmetry": 0.94, "isotope": "53Cr", "quadrupole_coupling_size_MHz": 11.7, "highest_NQR_line_MHz": 6.63}, "Cr3": {"Vzz_1e21_V_per_m2": -1.9, "asymmetry": 0.19, "isotope": "53Cr", "quadrupole_coupling_size_MHz": 6.88, "highest_NQR_line_MHz": 3.46}, "Cr4": {"Vzz_1e21_V_per_m2": -1.39, "asymmetry": 0.73, "isotope": "53Cr", "quadrupole_coupling_size_MHz": 5.04, "highest_NQR_line_MHz": 2.73}, "S1": {"Vzz_1e21_V_per_m2": -2.67, "asymmetry": 0.21, "Vzz_axis": "at 50° to its shortest bond (to Cr)", "isotope": "33S", "quadrupole_coupling_size_MHz": 4.49, "highest_NQR_line_MHz": 2.26}, "S2": {"Vzz_1e21_V_per_m2": 3.65, "asymmetry": 0.31, "Vzz_axis": "towards a neighbouring Cr", "isotope": "33S", "quadrupole_coupling_size_MHz": 6.13, "highest_NQR_line_MHz": 3.11}, "S3": {"Vzz_1e21_V_per_m2": 3.04, "asymmetry": 0.46, "Vzz_axis": "towards a neighbouring Cr", "isotope": "33S", "quadrupole_coupling_size_MHz": 5.1, "highest_NQR_line_MHz": 2.64}, "S4": {"Vzz_1e21_V_per_m2": -2.71, "asymmetry": 0.46, "Vzz_axis": "at 43° to its shortest bond (to Cr)", "isotope": "33S", "quadrupole_coupling_size_MHz": 4.54, "highest_NQR_line_MHz": 2.35}, "S5": {"Vzz_1e21_V_per_m2": 3.41, "asymmetry": 0.66, "Vzz_axis": "towards a neighbouring Cr", "isotope": "33S", "quadrupole_coupling_size_MHz": 5.73, "highest_NQR_line_MHz": 3.07}, "S6": {"Vzz_1e21_V_per_m2": 4.04, "asymmetry": 0.28, "Vzz_axis": "towards a neighbouring Cr", "isotope": "33S", "quadrupole_coupling_size_MHz": 6.78, "highest_NQR_line_MHz": 3.43}}}, "structure": {"cell": {"a": 6.533, "b": 6.896, "c": 8.126, "alpha": 90.56, "beta": 104.48, "gamma": 105}, "sites": [["Cr", "2i", -0.0022, 0.2568, 0.4774], ["Cr", "2i", 0.3149, 0.0678, 0.8399], ["Cr", "2i", 0.3231, 0.5933, 0.8255], ["Cr", "2i", 0.3281, 0.826, 0.3243], ["S", "2i", 0.0532, 0.7605, 0.8155], ["S", "2i", 0.0582, 0.2689, 0.7872], ["S", "2i", 0.2722, 0.57, 0.5233], ["S", "2i", 0.2756, 0.0652, 0.527], ["S", "2i", 0.3976, 0.0941, 0.1414], ["S", "2i", 0.4114, 0.6093, 0.1334]], "relaxed_in": "r²SCAN", "starting_structure": "a guess, made by putting other elements into another crystal's structure, and relaxing or resizing it with learned potentials"}, "ground_state": {"method": "r²SCAN", "program": "dft", "energy_above_hull_meV_per_atom": 16, "magnetic_order": "antiferromagnetic"}, "notes_on_the_results": {"notes": ["By Löwdin's projections, S2's p orbital along the axis of Vzz holds 1.50 electrons, and the two across it 1.58 each on average; S5's p orbital along the axis of Vzz holds 1.51 electrons, and the two across it 1.57 each on average; S6's p orbital along the axis of Vzz holds 1.51 electrons, and the two across it 1.59 each on average. These counts move charge from anions to cations, so they compare only between sites with like neighbours, and to about 0.03 electron. In our tests an imbalance of under 0.2 electron followed the gradient poorly.", "Where the asymmetry is near 1, Vzz's sign and axis say little.", "The remaining notes are on the crystal's structure and ground state.", "The crystal lies 16 meV per atom above another structure of this formula, a measured one (COD 9007441) in space group R-3.", "Against the structure on which the magnetic orders were first compared, the lowest one's relaxation strains the crystal by up to 1.4% and shifts atoms by up to 0.11 Å.", "Without a U, the gap in r²SCAN of a compound with moments on an open d shell can be several times too narrow."]}, "run_times": {"this_property": ["r²SCAN single point with electric field gradients (20 atoms, 120 k-points, spin-polarised): 98 s on 16 vCPUs (AMD EPYC).", "r²SCAN single point (20 atoms, 120 k-points, spin-polarised): 89 s on 16 vCPUs (AMD EPYC).", "Together these used 50 vCPU-minutes."]}}